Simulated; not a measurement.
{"formula": "HgCd2SeS2", "space_group": "Cmc2_1", "property": "point defect", "of": {"defect": "In on Cd's site"}, "method": {"name": "r²SCAN+rVV10 supercell at one k-point, searched from several starting structures in PBEsol, corrected for its size, and set against HSE06's band edges", "program": "VASP 6.6.1, with our DFT code for the band edges and the permittivity, and pydefect 0.10.1 for the correction"}, "notes": ["Charges from +1 to −1 were calculated, in a supercell of 48 atoms whose images lie 10.0 Å apart. There, at one mean-value k-point, away from Γ, VASP relaxed eleven defect structures with PBEsol, and then, with r²SCAN+rVV10, the best at each charge that the defect held. A relaxation stops, often at its first step in the second functional, once it is predicted to gain under 4 meV more in the first or 8 meV in the second, and that gain is counted. One that runs out of steps may have up to 50 meV left. The size correction (after Kumagai and Oba) uses a static permittivity of 11.2 to 13.3 by axis.", "Only the nearest neighbours are listed, so longer bonds may be left out.", "The remaining notes are on the crystal's structure and ground state.", "Without spin–orbit coupling, a narrow gap in r²SCAN+rVV10 of a compound of Sb, Te, Hg or Tl can be too wide as well as too narrow."], "caution": "Some of these results are doubtful; see the notes after them.", "values": {"host_band_gap_eV": 1.39, "stable_charges": [1, 0], "transition_levels": [{"charges": "+1/0", "above_valence_band_eV": 1.38, "below_conduction_band_eV": 0.01, "kind": "shallow donor"}], "formation_energy_with_fermi_level_at_valence_band_top_eV": {"+1": -1.05, "0": 0.33}, "formation_energy_with_fermi_level_in_mid_gap_eV": -0.36, "growth_for_these_energies": {"favours_the_defect": "most", "chemical_potentials_from_elements_at_0_K_eV": {"In": -1.14, "Cd": -0.95}, "in_equilibrium_with": ["the phases into which the crystal would decompose, in its place", "elemental Hg", "solid CdS from the Materials Project", "solid HgSe from the Materials Project", "solid CdSe from the Materials Project", "solid CdIn₂S₄ from the Materials Project"]}}, "structure": {"cell": {"a": 12.623, "b": 7.278, "c": 6.87}, "sites": [["Hg", "4a", 0, 0.1774, 0], ["Cd", "8b", 0.1722, 0.3383, 0.4831], ["Se", "4a", 0, 0.1718, 0.6115], ["S", "8b", 0.1696, 0.3363, 0.114]], "relaxed_in": "r²SCAN+rVV10", "starting_structure": "a calculated one from the Alexandria database"}, "ground_state": {"method": "r²SCAN+rVV10", "program": "our DFT code", "energy_above_hull_meV_per_atom": 29, "magnetic_order": "none"}, "notes_on_the_results": {"notes": ["Aligned by the mean electrostatic potential, HSE06's valence-band top lies 0.32 eV below r²SCAN+rVV10's, and its conduction-band bottom 0.27 eV above r²SCAN+rVV10's, whose gap is 0.80 eV with the supercell's settings. These values leave out spin–orbit coupling, which narrows the ground state's gap by 0.03 eV. Unless it is said below, a deep level stays put while those edges move, so its depth changes by that edge's shift.", "The level (+1/0) is shallow: no deeper state of its electron was found by a search that began in PBEsol, and a hydrogen-like model with a calculated band mass of 0.11 free-electron masses binds it by roughly 0.011 eV.", "At a charge of +1, it has 3 S at 2.47 Å and 1 Se at 2.57 Å, where Cd had 3 S at 2.53 Å and 1 Se at 2.64 Å.", "These energies put the crystal 29 meV per atom above its competing phases of other formulas, which is within the functional's error, so it is taken as level with them, which narrows the chemical potentials' range or fixes them.", "At a charge of −1 the extra electrons spread widely from each of the search's usual starting structures that settled in PBEsol, whose conduction band lies too low. So four distorted starting structures were relaxed again at a k-point where that band lies 0.90 eV higher. The lowest structure that kept those electrons localised was relaxed in r²SCAN+rVV10 at the usual k-point, and kept them there too.", "With the Fermi level at the valence-band top, the formation energy is 3.21 eV at a charge of −1. By these runs that charge is never stable, and in a larger cell the defect may not keep it.", "With the Fermi level less than 1.05 eV above the valence-band top its energy is below zero, so it would form until it had pushed the Fermi level back."], "on_the_method": {"known_error": "Twenty donors' levels were 0.15 eV from measured ones on average, but the seven deeper than 0.1 eV were 0.4 off and the worst 1.4; formation energies were 0.5 eV off for Schottky and Frenkel pairs, nearly all in halides, and a like calculation of neutral oxygen vacancies was 0.8 eV off."}}, "run_times": {"this_property": ["Our DFT code, r²SCAN single point, 2 runs (12 atoms): 14 s (36 k-points) and 27 s (120 k-points) on 4 vCPUs (AMD EPYC).", "Our DFT code, r²SCAN single point with band energies (12 atoms, 72 k-points, bands at 84 k-points): 18 s on 16 vCPUs (AMD EPYC).", "Our DFT code, r²SCAN single point with band energies (12 atoms, 72 k-points, bands at 4 k-points): 24 s on 4 vCPUs (AMD EPYC).", "Our DFT code, HSE06 single point (12 atoms, 60 k-points): 1.8 min on 16 vCPUs (AMD EPYC).", "Our DFT code, r²SCAN single point with band energies (12 atoms, 64 k-points, bands at 4 k-points): 17 s on 4 vCPUs (AMD EPYC).", "Our DFT code, r²SCAN DFPT Γ-point phonons, permittivity and Born charges with their ground state (12 atoms, 72 k-points, further k-points of its own for the field's response): 1.8 min on 16 vCPUs (AMD EPYC).", "pydefect, finite-size charge corrections, 11 runs: 2 s each on 4 vCPUs (Intel Xeon), summing to 22 s.", "Its runs, timed or not, include those on the perfect crystal, and any on an element, but not those behind its hull of competing phases."]}}